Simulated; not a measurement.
{"formula": "MgZrPd2Sb2", "space_group": "I-42d", "property": "infrared spectrum", "method": {"name": "r²SCAN, from the harmonic vibrations at Γ and the Born charges", "program": "dft", "known_error": "In our tests of r²SCAN on 200 measured infrared and Raman lines of 41 crystals, half of the frequencies were within 1.6% and nine in ten within 7%, soft ones worst, but no intensity was compared with a measurement."}, "notes": ["By symmetry, the optical modes are 2A1 + 4B1, seen in Raman spectra alone; 4B2 + 10E, seen in both Raman and infrared spectra; and 3A2, seen in neither.", "Only a few kinds of bond are examined in naming a mode's motion, so it may also stretch others.", "The lines are at their harmonic, transverse frequencies. Stability away from Γ wasn't calculated. Intensities are areas, averaged over directions and for a mole of the formula as it's written. A relative one has the largest as 100, and is null where symmetry forbids the line. Brackets give the direction of the field that is absorbed. Only the main shares of the kinetic energy are given.", "The values leave out spin–orbit coupling."], "caution": "The crystal's structure or ground state is in some doubt; see the notes after the results.", "values": {"infrared_active_lines": 14, "strongest_line_cm-1": 198, "its_intensity_km_per_mol": 554, "total_intensity_km_per_mol": 1246, "highest_polar_longitudinal_frequency_cm-1": 228, "lines": [{"frequency_cm-1": 99, "symmetry": "E (⊥ c)", "relative_intensity": 0, "raman_active": true, "kinetic_energy": "Sb 53%, Pd 46%"}, {"frequency_cm-1": 105, "symmetry": "E (⊥ c)", "relative_intensity": 0, "raman_active": true, "kinetic_energy": "Pd 64%, Sb 35%"}, {"frequency_cm-1": 109, "symmetry": "A2", "relative_intensity": null, "raman_active": false, "kinetic_energy": "Sb 55%, Pd 45%"}, {"frequency_cm-1": 110, "symmetry": "A1", "relative_intensity": null, "raman_active": true, "kinetic_energy": "Sb 57%, Pd 43%"}, {"frequency_cm-1": 117, "symmetry": "E (⊥ c)", "relative_intensity": 1, "raman_active": true, "kinetic_energy": "Sb 76%, Zr 17%"}, {"frequency_cm-1": 123, "symmetry": "B1", "relative_intensity": null, "raman_active": true, "kinetic_energy": "Sb 68%"}, {"frequency_cm-1": 132, "symmetry": "B2 (∥ c)", "relative_intensity": 3, "raman_active": true, "kinetic_energy": "Pd 86%", "motion": "stretches Pd–Sb"}, {"frequency_cm-1": 136, "symmetry": "E (⊥ c)", "relative_intensity": 0, "raman_active": true, "kinetic_energy": "Zr 46%, Sb 37%", "motion": "stretches Pd–Sb"}, {"frequency_cm-1": 137, "symmetry": "B1", "relative_intensity": null, "raman_active": true, "kinetic_energy": "Pd 68%, Zr 26%"}, {"frequency_cm-1": 138, "symmetry": "E (⊥ c)", "relative_intensity": 0, "raman_active": true, "kinetic_energy": "Pd 39%, Sb 33%, Mg 23%", "motion": "stretches Pd–Sb"}, {"frequency_cm-1": 151, "symmetry": "A2", "relative_intensity": null, "raman_active": false, "kinetic_energy": "Pd 99%", "motion": "stretches Pd–Sb"}, {"frequency_cm-1": 165, "symmetry": "B2 (∥ c)", "relative_intensity": 3, "raman_active": true, "kinetic_energy": "Sb 53%, Pd 37%", "motion": "stretches Pd–Sb"}, {"frequency_cm-1": 171, "symmetry": "E (⊥ c)", "relative_intensity": 11, "raman_active": true, "kinetic_energy": "Sb 54%, Pd 44%", "motion": "stretches Pd–Sb"}, {"frequency_cm-1": 175, "symmetry": "A2", "relative_intensity": null, "raman_active": false, "kinetic_energy": "Pd 56%, Sb 44%", "motion": "stretches Pd–Sb"}, {"frequency_cm-1": 177, "symmetry": "A1", "relative_intensity": null, "raman_active": true, "kinetic_energy": "Pd 57%, Sb 43%", "motion": "stretches Pd–Sb"}, {"frequency_cm-1": 193, "symmetry": "B2 (∥ c)", "relative_intensity": 21, "raman_active": true, "kinetic_energy": "Zr 65%, Pd 35%"}, {"frequency_cm-1": 194, "symmetry": "B1", "relative_intensity": null, "raman_active": true, "kinetic_energy": "Zr 59%, Pd 17%"}, {"frequency_cm-1": 198, "symmetry": "E (⊥ c)", "relative_intensity": 100, "raman_active": true, "kinetic_energy": "Zr 51%, Pd 22%, Mg 18%"}, {"frequency_cm-1": 211, "symmetry": "B2 (∥ c)", "relative_intensity": 45, "raman_active": true, "kinetic_energy": "Mg 92%"}, {"frequency_cm-1": 212, "symmetry": "E (⊥ c)", "relative_intensity": 2, "raman_active": true, "kinetic_energy": "Zr 47%, Sb 27%, Pd 19%"}, {"frequency_cm-1": 218, "symmetry": "E (⊥ c)", "relative_intensity": 36, "raman_active": true, "kinetic_energy": "Mg 63%, Sb 18%"}, {"frequency_cm-1": 221, "symmetry": "E (⊥ c)", "relative_intensity": 3, "raman_active": true, "kinetic_energy": "Mg 72%, Sb 17%"}, {"frequency_cm-1": 222, "symmetry": "B1", "relative_intensity": null, "raman_active": true, "kinetic_energy": "Mg 75%, Sb 17%"}]}, "structure": {"cell": {"a": 6.329, "c": 12.722}, "sites": [["Mg", "4a", 0, 0, 0], ["Zr", "4b", 0, 0, 0.5], ["Pd", "8d", 0.2576, 0.25, 0.125], ["Sb", "8c", 0, 0, 0.2469]], "relaxed_in": "r²SCAN", "starting_structure": "a calculated one from the Open Quantum Materials Database"}, "ground_state": {"method": "r²SCAN", "program": "dft", "energy_above_hull_meV_per_atom": 0, "magnetic_order": "none"}, "notes_on_the_results": {"notes": ["The Born charges, as means over directions and each element's atoms, are 2.46 for Mg, 2.19 for Zr, −2.51 for Pd and 0.19 for Sb. A line's dipole needn't follow from the mean Born charges, since their principal values run from −2.90 to −1.99 for Pd.", "The remaining notes are on the crystal's structure and ground state.", "Without spin–orbit coupling, a narrow gap in r²SCAN of a compound of Sb, Te, Hg or Tl can be too wide as well as too narrow."]}, "run_times": {"this_property": ["r²SCAN DFPT Γ-point phonons, permittivity and Born charges with their ground state (12 atoms, 147 k-points, 8×8×8 k-mesh for the density and further k-points of its own for the field's response): 2.0 min on 16 vCPUs (AMD EPYC)."]}}